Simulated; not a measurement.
{"material": "amorphous In₄₈Sn₂₀W₂₀Zn₁₂ oxide", "family": "amorphous oxide semiconductors", "design": {"base": "In", "second": "W", "second_percent": 20, "third": "Sn", "third_percent": 20, "fourth": "Zn", "fourth_percent": 12}, "nominal_atomic_percent": {"In": 16.9, "O": 64.79, "Sn": 7.04, "W": 7.04, "Zn": 4.23}, "method": "One cell of this glass, which learned potentials quenched from the melt and DFT then relaxed. One cell's values scatter about the glass's. Springs kept the hot anions from pairing. So fast a quench leaves more disorder than a real glass has, and the composition may really crystallise or unmix. VASP then calculated the cells in r²SCAN+rVV10 at one k-point, without spin. A cell counts as relaxed if no force is over 0.15 eV/Å. A learned potential proposes how the ions follow a strain or a field, and directions in which it slides are pinned. That can leave one cell's modulus a fifth too high. The moduli are Voigt's averages, an upper bound. Neighbours are counted within 1.32 times the cation's usual distance to its three nearest anions, and their means are over the cations. The mean bond length averages each kind of bond's median. The formation energy is from the elements' crystals and molecules, whose runs had their own cutoff and k-meshes, with no correction. The electrons' responses are plain r²SCAN's. ε∞ is from our DFT code, by perturbation theory on a 3×3×3 mesh, with the cells as VASP had relaxed them. The ions' part of κ is VASP's, with Born charges from a finite field at one k-point. The spectrum is VASP's, of independent electrons on a 3×3×3 mesh, with the empty bands raised by HSE06's shift. Tauc's line is fitted where α is 30,000 to 200,000 per cm, and no gap is given where it ends well below the cells' lowest transitions. The index is at 633 nm, from our DFT code's ε∞, with that spectrum's dispersion.", "check_against_measurements": {"summary": "Against measurements on dense films and bulk glasses of oxides and oxynitrides, this method's mean error, and its root-mean-square error in a change, were: density 1% low and 5% (45 cases); Young's modulus 18% low and 21% (29 cases); index 1% high and 3% (34 cases); dielectric constant κ 3% low and 37% (76 cases); Tauc gap 13% low and 23% (31 cases, and 1 with no value). Over amorphous materials of all sorts, they were 1% high and 2% for 50 bond lengths, and 1% high and 13% for 53 coordination numbers. No formation energy or thermal conductivity was compared. Those cases had ε∞ from VASP's finite field at one k-point, so the index and κ with our DFT code's ε∞ haven't been compared with measurements.", "properties": {"density": {"bar": "met", "least_change_taken_as_resolved": "12%"}, "Young's modulus": {"bar": "missed, with an error in a change of 21% (23% among films), against a bar of 11% and 64% for predicting no change", "least_change_taken_as_resolved": "26%"}, "refractive index": {"bar": "missed, with an error in a change of 4.1% among films, against a bar of 3.5% and 19% for predicting no change", "least_change_taken_as_resolved": "7%"}, "dielectric constant κ": {"bar": "missed, with an error in a change of 37% (45% among films), against a bar of 15% and 90% for predicting no change", "least_change_taken_as_resolved": "57%"}, "mean bond length": {"bar": "missed, with an error in a change of 2.7% among films, against a bar of 2% and 22% for predicting no change", "least_change_taken_as_resolved": "4%"}, "mean coordination number": {"bar": "missed, with an error in a change of 13% (15% among films), against a bar of 10% and 69% for predicting no change", "least_change_taken_as_resolved": "17%"}}}, "atoms_in_the_cell": {"In": 16, "O": 64, "Sn": 7, "W": 7, "Zn": 5}, "density_g_per_cm3": 6.635, "youngs_modulus_gpa": 79.417, "mean_coordination": 5.257, "mean_bond_length_angstrom": 2.033, "formation_energy_ev_per_atom": -1.902, "static_dielectric_constant": 14.555, "refractive_index": 2.082, "tauc_gap_ev": 3.313, "bulk_modulus_gpa": 88.629, "shear_modulus_gpa": 29.4, "electronic_dielectric_constant": 4.139, "hse06_gap_between_levels_at_gamma_ev": 3.128, "failures": [], "structure_from_the_learned_potential": {"cubic_cell_side_angstrom": 11.025, "positions_angstrom": {"In": [[9.037, 6.896, 7.847], [5.656, 5.457, 10.323], [6.107, 2.24, 10.182], [1.16, 6.681, 7.393], [3.073, 8.068, 10.987], [10.291, 3.892, 7.894], [7.433, 0.322, 2.353], [2.185, 10.342, 6.64], [2.005, 8.022, 4.379], [8.476, 2.587, 4.682], [6.928, 4.128, 7.462], [10.114, 9.891, 8.736], [2.193, 4.969, 10.194], [0.483, 10.776, 0.856], [10.376, 5.745, 4.472], [1.631, 2.395, 5.269]], "O": [[5.933, 6.259, 3.388], [8.58, 6.775, 4.086], [3.363, 0.582, 7.979], [10.718, 8.103, 7.908], [9.992, 5.458, 6.539], [7.591, 7.648, 6.602], [0.598, 5.35, 2.561], [8.016, 9.525, 1.411], [4.59, 0.658, 10.756], [5.295, 9.373, 7.387], [7.094, 4.595, 0.449], [2.745, 8.361, 6.563], [0.835, 9.762, 5.108], [5.895, 1.031, 8.302], [3.031, 0.866, 2.108], [8.687, 8.193, 9.739], [1.755, 0.893, 10.643], [5.479, 10.882, 2.62], [9.927, 3.83, 0.421], [0.605, 5.298, 8.87], [10.884, 8.747, 0.435], [2.958, 6.512, 3.035], [10.836, 1.218, 5.16], [3.596, 8.905, 9.205], [3.93, 6.124, 0.202], [2.3, 9.621, 1.151], [1.154, 2.894, 7.168], [6.957, 5.173, 5.643], [6.382, 9.756, 10.109], [3.33, 9.538, 3.824], [9.078, 9.602, 5.211], [9.471, 6.521, 1.03], [5.652, 6.937, 8.733], [10.687, 2.38, 9.256], [0.733, 10.983, 7.976], [4.559, 8.694, 1.409], [10.567, 1.586, 1.441], [3.132, 0.925, 5.45], [1.484, 2.936, 3.305], [9.821, 3.835, 3.745], [8.486, 5.141, 8.801], [6.463, 0.405, 5.722], [0.276, 7.82, 3.006], [5.294, 3.155, 6.217], [8.356, 10.4, 7.721], [9.847, 10.982, 10.464], [10.692, 10.314, 2.766], [2.129, 3.83, 1.163], [8.744, 0.731, 3.824], [6.783, 2.84, 3.54], [5.592, 3.939, 8.956], [4.286, 4.13, 2.952], [6.574, 7.225, 0.426], [2.531, 4.446, 4.87], [8.484, 2.812, 6.739], [4.909, 3.118, 0.629], [2.792, 3.05, 9.646], [3.083, 6.452, 8.331], [7.583, 1.692, 0.846], [6.487, 8.637, 4.599], [4.981, 6.904, 6.079], [1.009, 6.585, 5.356], [8.025, 2.325, 9.362], [1.434, 6.69, 0.25]], "Sn": [[7.199, 9.634, 6.247], [9.386, 1.928, 10.785], [4.841, 1.284, 6.513], [10.973, 3.438, 2.079], [3.2, 2.1, 0.455], [1.501, 1.682, 8.78], [4.749, 10.545, 9.128]], "W": [[3.837, 10.244, 2.282], [2.602, 4.666, 3.117], [0.03, 7.236, 1.333], [4.414, 7.581, 7.601], [6.941, 6.853, 4.765], [10.331, 10.641, 4.453], [7.465, 8.663, 10.974]], "Zn": [[8.748, 5.168, 10.777], [7.912, 1.207, 7.789], [5.548, 3.964, 4.504], [6.546, 3.408, 1.78], [4.754, 6.814, 2.015]]}}, "structure_relaxed_by_dft": {"cubic_cell_side_angstrom": 10.991, "positions_angstrom": {"In": [[9.011, 6.876, 7.806], [5.644, 5.444, 10.286], [6.092, 2.227, 10.167], [1.185, 6.668, 7.365], [3.039, 8.041, 10.959], [10.26, 3.877, 7.867], [7.407, 0.345, 2.377], [2.181, 10.303, 6.618], [2.015, 7.992, 4.35], [8.453, 2.588, 4.688], [6.918, 4.122, 7.458], [10.088, 9.835, 8.737], [2.208, 4.967, 10.131], [0.475, 10.741, 0.852], [10.339, 5.734, 4.451], [1.63, 2.404, 5.244]], "O": [[5.913, 6.219, 3.356], [8.55, 6.768, 4.055], [3.352, 0.576, 7.964], [10.703, 8.073, 7.876], [9.942, 5.424, 6.5], [7.555, 7.625, 6.578], [0.581, 5.357, 2.538], [7.99, 9.501, 1.437], [4.566, 0.628, 10.756], [5.28, 9.336, 7.36], [7.073, 4.571, 0.445], [2.749, 8.318, 6.559], [0.843, 9.721, 5.101], [5.88, 1.016, 8.285], [3.0, 0.877, 2.115], [8.663, 8.144, 9.718], [1.741, 0.891, 10.612], [5.458, 10.869, 2.64], [9.911, 3.831, 0.398], [0.599, 5.287, 8.831], [10.856, 8.719, 0.388], [2.966, 6.503, 2.997], [10.812, 1.216, 5.166], [3.59, 8.863, 9.178], [3.918, 6.106, 0.196], [2.28, 9.593, 1.166], [1.158, 2.888, 7.147], [6.959, 5.152, 5.632], [6.373, 9.719, 10.076], [3.334, 9.514, 3.836], [9.039, 9.561, 5.183], [9.399, 6.523, 1.046], [5.668, 6.904, 8.697], [10.652, 2.362, 9.225], [0.734, 10.927, 7.968], [4.549, 8.698, 1.382], [10.53, 1.583, 1.439], [3.13, 0.925, 5.428], [1.469, 2.933, 3.277], [9.761, 3.836, 3.711], [8.454, 5.13, 8.772], [6.449, 0.419, 5.688], [0.278, 7.824, 2.989], [5.267, 3.158, 6.222], [8.335, 10.352, 7.701], [9.787, 10.944, 10.443], [10.667, 10.282, 2.757], [2.131, 3.837, 1.155], [8.74, 0.743, 3.827], [6.758, 2.791, 3.534], [5.563, 3.917, 8.934], [4.281, 4.098, 2.95], [6.532, 7.196, 0.454], [2.494, 4.447, 4.838], [8.469, 2.802, 6.735], [4.888, 3.112, 0.633], [2.786, 3.035, 9.61], [3.096, 6.405, 8.313], [7.557, 1.684, 0.842], [6.457, 8.612, 4.576], [4.972, 6.866, 6.039], [1.0, 6.575, 5.335], [7.996, 2.342, 9.327], [1.417, 6.654, 0.244]], "Sn": [[7.176, 9.609, 6.217], [9.352, 1.926, 10.751], [4.828, 1.281, 6.497], [10.922, 3.439, 2.067], [3.18, 2.096, 0.46], [1.494, 1.669, 8.747], [4.732, 10.507, 9.114]], "W": [[3.822, 10.225, 2.281], [2.596, 4.66, 3.073], [0.015, 7.216, 1.327], [4.418, 7.553, 7.572], [6.908, 6.825, 4.742], [10.306, 10.605, 4.445], [7.449, 8.629, 10.965]], "Zn": [[8.721, 5.172, 10.739], [7.913, 1.193, 7.776], [5.521, 3.934, 4.498], [6.512, 3.417, 1.795], [4.787, 6.816, 1.971]]}}, "run_times": ["r²SCAN response to a field in our DFT code, 4 runs (97 to 102 atoms): 32 to 38 s each on one H100."]}